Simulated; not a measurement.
{"property": "binding energies and charge levels of a defect pair", "host": "quartz-type GeO₂", "formula": "GeO2", "space_group": "P3_121", "defect": "Hf on a site of Ge next to a vacancy of O", "symbol": "Hf_Ge–v_O", "method": "The defects' values and the gaps are calculated by DFT, and not measured. The main ones are the hybrid HSE06's, with PBE0's and r²SCAN's beside them where those were obtained. The program is the DFT code, a plane-wave PAW code, at 420 eV, with one mean-value k-point in each supercell. In every functional the cell is held at r²SCAN's lattice, and the host's sites and the distances between them are r²SCAN's. At each charge r²SCAN relaxed many starts in the small cell (sites, bonds made or broken, spins and random moves), and the best of those in the main cell. HSE06 then relaxed the best few at the charges that might be stable, with further starts where a carrier might settle on one atom. PBE0, whose gap is wider, relaxed HSE06's lowest states again. Charged cells have Kumagai and Oba's correction (Phys. Rev. B 89, 195205), by our own code, with the static permittivity. Band edges are the perfect crystal's in the same functional, a hybrid's from a coarse mesh plus r²SCAN's change to a fine one, and they aren't shifted to the measured gap. As a check of the size, r²SCAN's lowest structures were relaxed again in the large cell. There is no spin–orbit coupling, dispersion term or vibrational energy. Each run's spin is collinear and fixed. Open shells with no net spin were tried only on dangling bonds in a covalent crystal, or where some moments had turned over by themselves. Holes on separate anions were mostly tried only with parallel spins, so their net spin is undecided.", "known_error": "Against 60 measured levels of pairs, most of them in Si and none a deep one in an oxide, this method's HSE06 missed by 0.09 eV on average and by at most 0.42, so close levels or spins may be in the wrong order, and 14 of the 60 came out metastable or at or beyond a band's edge. Against 18 measured binding energies HSE06 missed by 0.21 eV on average and by at most 0.74, nearly always binding too strongly. Other functionals' values weren't checked against measurements. Levels in wide-gap oxides and nitrides are probably less sure, since they move with the share of exact exchange. The large cell moved about 95% of r²SCAN's levels and bindings by 0.09 eV or less, though it tends to move a layered host's further. Searching 61 defects again, with three times the random moves, found a lower state in HSE06 for 5 of them, by 0.2 to 0.5 eV, and at 7 of 183 stable charges.", "definitions": "The two parts are nearest neighbours of their kinds of site, and an interstitial lies beside its partner or on an atom beside it. A binding energy is the separate parts' energy less the pair's, so it's positive where they attract. At a fixed charge the parts share it in the cheapest way that their counted states allow, which may leave a hole (h⁺) or an electron (e⁻) to the crystal. At a given Fermi level each has its own stable charge, and electrons come and go at that level. A neutral defect is the lowest of its neutral state and its charged ones with their carriers given to the crystal, at the band's edge or self-trapped. Each charge has the lowest sites, shape and spin that were found for it, so a level may join states on unlike sites. Levels are thermodynamic. Stable charges, structures and unlabelled values are HSE06's. A level at or just beyond an edge is of a localised state, and may lie inside the real gap, above all where HSE06's is too narrow. Another functional's values are for the same charges, from its own valence band, and may lie outside its own gap. They're left out where no such state was obtained in it, or its lowest isn't counted. A state isn't counted if a carrier has over 30% of its weight spread on the far half of the atoms, so shallow, hydrogen-like levels are missing, and such a donor or acceptor shows as charged across the gap. Nor is one in which the host breaks down at an extreme charge, by joining its anions with more holes than the parts bring or by further atoms leaving their sites, though most that have a milder charge's shape do count, as do most pairs with v_O at +2. Such states weren't searched in full. A state's energy is its cell's less the perfect cell's, with its electrons exchanged at the valence band's top and no reservoir for its atoms. Its nearest atoms are in Å from its middle. An atom's moment is the spin in its share of the cell, which can be a neighbour's dangling bond's. A small v is a vacancy.", "notes_with_values_in_HSE06_unless_they_name_another_method": ["Some of these results are doubtful; see the notes after them."], "band_gap_eV": {"HSE06": 5.47, "PBE0": 6.21, "r2SCAN": 4.22}, "binding_energies": {"at_fixed_charge": [{"reaction": "Hf_Ge(0) + v_O(+2) → Hf_Ge–v_O(+2)", "binding_eV": {"HSE06": 1.05, "PBE0": 1.05, "r2SCAN": 1.02, "r2SCAN_in_the_large_cell": 0.93}}, {"reaction": "Hf_Ge(0) + v_O(0) → Hf_Ge–v_O(0)", "binding_eV": {"HSE06": -0.53, "PBE0": -0.53, "r2SCAN": -0.55, "r2SCAN_in_the_large_cell": -0.56}}], "by_fermi_level_in_HSE06": [{"fermi_level": "the host's own trapped hole's", "reaction": "Hf_Ge(+1) + v_O(+2) + e⁻ → Hf_Ge–v_O(+2)", "binding_eV": {"HSE06": 0.88}}, {"fermi_level": "mid-gap", "reaction": "Hf_Ge(0) + v_O(0) → Hf_Ge–v_O(+2) + 2 e⁻", "binding_eV": {"HSE06": 0.58}}, {"fermi_level": "the conduction band's bottom", "reaction": "Hf_Ge(0) + v_O(0) → Hf_Ge–v_O(0)", "doubt": "Undecided, since in HSE06 it would move by +0.5 eV with the rearranged states that aren't counted.", "binding_eV": {"HSE06": -0.53}}], "between_neutral_defects_in_HSE06": {"binding_eV": {"HSE06": -0.53}, "with_their_carriers_in_the_crystal": []}}, "stable_charges_in_HSE06": [2, 0], "charge_transition_levels": [{"transition": "(+2/0)", "above_valence_band_eV": {"HSE06": 3.29, "PBE0": 3.69, "r2SCAN": 2.4, "r2SCAN_in_the_large_cell": 2.33}, "below_conduction_band_in_HSE06_eV": 2.18}], "levels_of_metastable_charges_between": [{"transition": "(+2/+1)", "above_valence_band_eV": {"HSE06": 3.66, "r2SCAN": 2.68}, "below_conduction_band_in_HSE06_eV": 1.81}, {"transition": "(+1/0)", "above_valence_band_eV": {"HSE06": 2.93, "r2SCAN": 2.13}, "below_conduction_band_in_HSE06_eV": 2.54}], "parts_alone": {"Hf_Ge": {"stable_charges_in_HSE06": [1, 0], "charge_transition_levels": [{"transition": "(+1/0)", "above_valence_band_eV": {"HSE06": 0.19, "PBE0": 0.59}, "below_conduction_band_in_HSE06_eV": 5.27}]}, "v_O": {"stable_charges_in_HSE06": [2, 0], "charge_transition_levels": [{"transition": "(+2/0)", "above_valence_band_eV": {"HSE06": 2.5, "PBE0": 2.9, "r2SCAN": 1.62, "r2SCAN_in_the_large_cell": 1.58}, "below_conduction_band_in_HSE06_eV": 2.97}], "levels_of_metastable_charges_between": [{"transition": "(+2/+1)", "above_valence_band_eV": {"HSE06": 3.19, "r2SCAN": 2.24}, "below_conduction_band_in_HSE06_eV": 2.27}, {"transition": "(+1/0)", "above_valence_band_eV": {"HSE06": 1.81, "r2SCAN": 1.0}, "below_conduction_band_in_HSE06_eV": 3.66}], "levels_at_or_just_beyond_an_edge_in_HSE06": [{"transition": "(0/-1)", "above_valence_band_eV": {"HSE06": 5.76, "PBE0": 6.16, "r2SCAN": 4.67, "r2SCAN_in_the_large_cell": 4.69}, "below_conduction_band_in_HSE06_eV": -0.29, "below_conduction_band_in_PBE0_eV": 0.05}]}}, "states": [{"method": "HSE06", "charge": 2, "stable_for_fermi_levels_eV": [0.0, 3.29], "net_spin_μB": 0, "structure": "One Ge lies between the sites, with 4 O at 1.70 to 1.93 Å. One Hf lies between the sites, with 6 O at 1.89 to 2.68 Å. A 4-fold site of Ge is empty, 4.42 Å from the Ge and 1.49 Å from the Hf. A 2-fold site of O is empty, 3.02 Å from the Ge and 3.22 Å from the Hf. A 4-fold site of Ge is empty, 1.29 Å from the Ge and 4.51 Å from the Hf. Those two atoms are 5.73 Å apart.", "energy_eV": {"HSE06": -10868.484}, "of_which_Kumagai_Oba_correction_eV": 0.975, "nearest_atoms": ["Ge 2.12 0.53 1.83", "Hf -2.58 0.12 -1.40", "O 3.05 0.60 0.41", "O 0.94 1.76 1.76", "O 1.34 -0.90 2.36", "O -1.97 -1.74 -1.52", "O -1.32 1.02 -2.48", "O -2.21 0.46 0.49", "O 3.52 0.78 3.14", "O -4.52 -0.31 -0.36", "O -3.69 -0.80 -3.21"], "next_state_found": {"method": "HSE06", "higher_by_eV": {"HSE06": 0.08}, "net_spin_μB": 0, "structure": "One Ge lies between the sites, with 4 O at 1.70 to 1.93 Å. One Hf lies between the sites, with 6 O at 1.88 to 2.72 Å. A 4-fold site of Ge is empty, 1.33 Å from the Ge and 4.50 Å from the Hf. A 2-fold site of O is empty, 3.06 Å from the Ge and 3.21 Å from the Hf. A 4-fold site of Ge is empty, 4.46 Å from the Ge and 1.47 Å from the Hf. Those two atoms are 5.75 Å apart."}}, {"method": "HSE06", "charge": 1, "stable_for_fermi_levels_eV": null, "net_spin_μB": 1, "structure": "One Hf lies between the sites, with 5 O at 1.88 to 2.40 Å. A 2-fold site of O is empty, 3.23 Å from the Hf. A 4-fold site of Ge is empty, 1.52 Å from the Hf. The two empty sites are 1.75 Å apart. Its largest moments, in μB, are 0.62 on Ge.", "energy_eV": {"HSE06": -10864.827}, "of_which_Kumagai_Oba_correction_eV": 0.401}, {"method": "HSE06", "charge": 0, "stable_for_fermi_levels_eV": [3.29, 5.47], "net_spin_μB": 0, "structure": "One Hf lies on a 4-fold site of Ge, with 3 O at 1.90 to 1.91 Å. A 2-fold site of O is empty, 1.58 Å from the Hf.", "energy_eV": {"HSE06": -10861.901}, "of_which_Kumagai_Oba_correction_eV": 0, "nearest_atoms": ["Hf 0.31 0.38 0.62", "Ge -1.75 -0.19 -1.14", "O 2.08 0.53 -0.05", "O -0.13 2.04 1.44", "O 0.33 -0.91 2.04"], "next_state_found": {"method": "HSE06", "higher_by_eV": {"HSE06": 0.09}, "net_spin_μB": 0, "structure": "One Hf lies on a 4-fold site of Ge, with 3 O at 1.90 to 1.91 Å. A 2-fold site of O is empty, 1.54 Å from the Hf."}}, {"method": "HSE06", "charge": -1, "stable_for_fermi_levels_eV": null, "net_spin_μB": 1, "structure": "One Hf lies between the sites, with 5 O at 1.89 to 2.18 Å. A 2-fold site of O is empty, 3.21 Å from the Hf. A 4-fold site of Ge is empty, 1.51 Å from the Hf. The two empty sites are 1.75 Å apart. Its largest moments, in μB, are 0.45 on Ge and 0.17 on O.", "energy_eV": {"HSE06": -10855.803}, "of_which_Kumagai_Oba_correction_eV": 0.123}], "search": {"charges_tried": [-2, -1, 0, 1, 2], "r2SCAN_relaxations_in_the_small_cell": 243, "r2SCAN_relaxations_in_the_main_cell": 32, "HSE06_relaxations": 14}, "host_crystal": {"lattice": "relaxed in r²SCAN", "primitive_cell_Å": ["4.9865 0.0000 0.0000", "-2.4932 4.3184 0.0000", "0.0000 0.0000 5.6772"], "atoms_Å": ["Ge 2.2495 0.0000 1.8924", "Ge -1.1247 1.9481 3.7848", "Ge 1.3685 2.3703 0.0000", "O -1.2737 3.0090 2.4028", "O 0.5242 1.7109 4.2952", "O 0.7495 3.9169 0.5104", "O 3.2427 0.4015 3.2744", "O 1.2196 1.3094 1.3820", "O 3.0174 2.6075 5.1668"], "static_permittivity_in_r2SCAN_xx_yy_zz": [5.9, 5.9, 6.0], "supercells": {"small": {"atoms": 72, "nearest_image_Å": 10.3}, "main": {"atoms": 126, "nearest_image_Å": 12.4, "matrix": [[0, 1, -2], [2, -1, 0], [-3, -2, 0]], "k_point": [0.23, 0.353, -0.208]}, "large": {"atoms": 270, "nearest_image_Å": 16}}}, "notes_on_the_results": {"notes_with_values_in_HSE06_unless_they_name_another_method": ["Hf_Ge–v_O(-2) has a state in which atoms of the host have left their sites to take the further electrons, which isn't counted. It would lie under the more positive charges for a Fermi level above 5.22 eV.", "In HSE06 the host traps a hole by itself, 0.03 eV from the band's edge, so a further one that a defect holds no more than 0.05 eV deeper isn't counted."]}, "run_times": ["search of many r²SCAN relaxations, four at a time, in the small cell, 9 runs (71 to 72 atoms): 789 to 1,258 s each on 16 vCPUs (AMD EPYC).", "r²SCAN relaxation, in the main cell, 33 runs: 32 to 284 s each on 8 vCPUs (AMD EPYC, Intel Xeon).", "HSE06 band edges, in the primitive cell (9 atoms): 16 s on 32 vCPUs (AMD EPYC).", "r²SCAN band edges, in the primitive cell, 2 runs (9 atoms): 5 to 15 s each on 32 vCPUs (AMD EPYC).", "HSE06 relaxation, in the main cell, 15 runs: 5 to 14 s each on one H100.", "r²SCAN relaxation, in the large cell, 3 runs: 4 to 6 s each on one H100.", "PBE0 relaxation, in the main cell, 3 runs: 5 to 6 s each on one H100.", "PBE0 band edges, in the primitive cell (9 atoms): 15 s on 32 vCPUs (AMD EPYC)."]}